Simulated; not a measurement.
{"formula": "NbS3", "space_group": "P2_1/c", "property": "point defect", "of": {"defect": "S vacancy", "site": ["S", "4e", 0.3763, 0.1646, 0.5928]}, "method": {"name": "DD-RSH-CAM supercell at one k-point, with the atoms held where r²SCAN+rVV10 left them after a search in PBEsol, and corrected for its size", "program": "VASP 6.6.1, with our DFT code for the band gap and the permittivities, and pydefect 0.10.1 for the correction", "known_error": "Seven anion vacancies' levels were 0.2 eV from measured ones on average."}, "notes": ["VASP then ran DD-RSH-CAM on one of the defect's structures and on the perfect cell, with the atoms held. Those are the states that were stable in r²SCAN or might become so, and the hybrid hasn't tested any other charge. The valence-band top is the perfect cell's highest level, moved by r²SCAN's step from its k-point to the true top, and the gap of 1.1 eV is DD-RSH-CAM's by our DFT code. DD-RSH-CAM's share of exact exchange falls from 100% at short range to 11% at long range, which is the inverse of the crystal's electronic permittivity, and is half way between at 0.4 Å. Where a band edge is made of d levels whose shell isn't full, DD-RSH-CAM's gap can be far too wide: by 1 to 3 eV in the monoxides from MnO to NiO (Liu et al., 2020, J. Phys.: Condens. Matter 32, 015502). In our tests it is 0.7 eV too wide in TiO₂, whose shell is empty, and in LiCoO₂, whose cobalt has no moment, it is 6.5 eV where HSE06 gives 4.2."], "caution": "Some of these results are doubtful; see the notes after them.", "values": {"host_band_gap_eV": 1.12, "stable_charges": [0], "further_charges_may_be_stable": true, "transition_levels": []}, "structure": {"cell": {"a": 6.755, "b": 4.995, "c": 18.222, "beta": 90.07}, "sites": [["Nb", "4e", 0.0973, 0.1346, 0.1723], ["Nb", "4e", 0.3508, 0.6351, 0.3231], ["S", "4e", 0.1144, 0.6348, 0.2184], ["S", "4e", 0.1328, 0.0729, 0.9184], ["S", "4e", 0.1324, 0.6701, 0.9219], ["S", "4e", 0.3661, 0.135, 0.272], ["S", "4e", 0.3763, 0.1646, 0.5928], ["S", "4e", 0.3772, 0.5673, 0.5937]], "relaxed_in": "r²SCAN+rVV10", "starting_structure": "a calculated one from the Open Quantum Materials Database"}, "ground_state": {"method": "r²SCAN+rVV10", "program": "our DFT code", "energy_above_hull_meV_per_atom": 21, "magnetic_order": "none"}, "notes_on_the_results": {"notes": ["Charges from +2 to −2 were calculated, in a supercell of 128 atoms whose images lie 12.1 Å apart. There, at one mean-value k-point, away from Γ, VASP relaxed nine defect structures with PBEsol, and then, with r²SCAN+rVV10, the best at each charge that the defect held. A relaxation stops, often at its first step in the second functional, once it is predicted to gain under 4 meV more in the first or 8 meV in the second, and that gain is counted. One that runs out of steps may have up to 50 meV left. The size correction (after Kumagai and Oba) uses a static permittivity of 6.5 to 13.2 by axis. Of three sites it is on the one that is lowest at a charge of 0, by 0.13 and 2.22 eV in PBEsol. Its other charges were started only there, and on another site its levels may differ. Of the six sites that S has, only three were calculated.", "The defect seems to be neutral at every Fermi level, with no level found in the gap. No positive state was found to be stable in the gap. No negative state was found to be stable in the gap.", "Counting from the valence-band top, the study from r²SCAN+rVV10's energies, in HSE06's gap of 1.1 eV, has no level in the gap.", "At a charge of 0, its nearest S (at first 2.01 Å away) moves about 0.5 Å inwards.", "The study in r²SCAN has these doubts, which the hybrid hasn't tested. A separate search, for the crystal's doping limits, found this defect lower, with a formation energy at the valence-band top of −0.81 eV at a charge of +4, −0.04 eV at +2 and 0.46 eV at +1, though perhaps on another site. So a stable charge or a level may be missing or wrong here.", "The remaining notes are on the crystal's structure and ground state.", "The crystal lies 21 meV per atom above another structure of this formula, one from the Materials Project in space group P2_1/m.", "In r²SCAN+rVV10, a gap as narrow as this crystal's is often half the real one, or less."]}, "run_times": {"this_property": ["Our DFT code, r²SCAN DFPT permittivity and Born charges with their ground state (32 atoms, 60 k-points, further k-points of its own for the field's response): 4.2 min on 16 vCPUs (AMD EPYC).", "Our DFT code, RPA@r²SCAN dielectric matrix at one q-point with its ground state (32 atoms, 2 k-points, 2,565 empty bands, 100 eV screening cutoff): 7.3 min on 16 vCPUs (Intel Xeon).", "Our DFT code, DD-RSH-CAM single point (32 atoms, 24 k-points): 5.7 min on 32 vCPUs (Intel Xeon).", "Our DFT code, DD-RSH-CAM's screened stand-in single point with band energies (32 atoms, 24 k-points, bands at 2 k-points): 5.8 min on 32 vCPUs (Intel Xeon).", "Our DFT code, r²SCAN single point (32 atoms, 16 k-points): 17 s on 4 vCPUs (AMD EPYC).", "Our DFT code, r²SCAN single point (32 atoms, 60 k-points): 17 s on 16 vCPUs (AMD EPYC).", "Our DFT code, r²SCAN single point with band energies, 3 runs (32 atoms, 40 k-points): from 16 s (bands at 9 k-points) to 35 s (bands at 97 k-points) on 16 vCPUs (AMD EPYC), summing to 74 s.", "Our DFT code, HSE06 single point with band energies (32 atoms, 24 k-points, bands at 2 k-points): 5.5 min on 32 vCPUs (AMD EPYC).", "Our DFT code, r²SCAN single point with band energies (32 atoms, 36 k-points, bands at 4 k-points): 10 s on 16 vCPUs (AMD EPYC).", "Our DFT code, r²SCAN DFPT Γ-point phonons, permittivity and Born charges with their ground state (32 atoms, 60 k-points, further k-points of its own for the field's response): 9.7 min on 16 vCPUs (AMD EPYC).", "pydefect, finite-size charge corrections, 6 runs: 2 to 3 s each on 4 vCPUs (AMD EPYC), summing to 16 s.", "Its runs, timed or not, include those on the perfect crystal, and the semilocal search for the defect's structures."]}}